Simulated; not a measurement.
{"formula": "La2FeCo", "space_group": "R3m", "property": "one free layer's structure and bands, and the energy to peel it off the crystal", "method": {"name": "r²SCAN+rVV10", "program": "dft", "known_error": "Layers with moments or a Hubbard U are all but untested against measurement, and in our tests of r²SCAN+rVV10 on others its exfoliation energies lay within the wide scatter of measurements for three crystals and 35% under the one measurement for a fourth, and of gapless layers only graphene has been compared, whose work function it put 0.3 eV too low."}, "notes": ["The layer's values leave out spin–orbit coupling.", "The free layer keeps the order of spins that it has within the crystal, and no other was tried.", "r²SCAN can give a metal moments that the real one lacks, so the layer's may be false, and so may the bands that it has with them.", "The layer was relaxed with about 14 Å of vacuum between its images, keeping its symmetry, and wasn't tested for distortions or unstable vibrations. Its cell is converged to about 0.3% by its stress, with any steps made between relaxations in fixed cells.", "The space group and the ground state are the bulk crystal's, as are the sizes of the errors in the later notes, though their warnings about the method hold for the layer too.", "The remaining notes are on the crystal's structure and ground state.", "r²SCAN puts the magnetic metals Cr, Fe and Co too low in energy beside many of their compounds, so one that has been made can seem unstable, most of all where that element is among its competing phases.", "r²SCAN+rVV10 can give a metal moments that are too large, or that the real one lacks, and can choose the wrong order."], "caution": "Some of these results are doubtful; see the notes after them.", "values": {"exfoliation_energy_meV_per_Å2": 64.6, "exfoliation_energy_meV_per_atom": 228, "layer_band_gap_eV": 0.0, "layer_states_at_fermi_level_per_eV_per_atom": 0.49, "layer_work_function_eV": 2.86, "layer_magnetic_order": "ferromagnetic", "layer_net_moment_μB_per_formula_unit": 3.17, "layer_thickness_between_outermost_nuclei_Å": 3.79, "layer_strain_when_freed_percent": 0.7, "layer_spacing_in_the_crystal_Å": 7.33, "shortest_contact_between_layers_Å": 4.17}, "structure": {"free_layer": {"layer_group_in_its_standard_setting": "p-6m2", "cell": {"a": 4.068, "b": 4.068, "gamma": 120.0}, "columns": ["element", "x", "y", "height_Å", "moment_within_its_sphere_μB"], "atoms": [["La", 0.0, 0.0, -1.893, -0.18], ["La", 0.0, 0.0, 1.893, -0.18], ["Fe", 0.3333, 0.6667, 0.0, 2.46], ["Co", 0.6667, 0.3333, 0.0, 1.42]], "relaxed_in": "r²SCAN+rVV10"}, "bulk_crystal": {"cell": {"a": 4.04, "c": 21.995}, "sites": [["La", "3a", 0, 0, 0], ["La", "3a", 0, 0, 0.1761], ["Fe", "3a", 0, 0, 0.421], ["Co", "3a", 0, 0, 0.7546]], "relaxed_in": "r²SCAN+rVV10", "starting_structure": "a calculated one from the Alexandria database"}}, "ground_state": {"method": "r²SCAN+rVV10", "program": "dft", "energy_above_hull_meV_per_atom": 179, "magnetic_order": "ferromagnetic"}, "notes_on_the_results": {"notes": ["Those differ slightly, which adds to the error of any difference between the runs, and can by itself fail a check.", "The shortest contact between the crystal's layers is La–La, which may be partly a chemical bond, unlike those in the van der Waals crystals of our tests."]}, "run_times": {"this_property": ["r²SCAN+rVV10 single point, 2 runs (4 atoms, 1,764 k-points, spin-polarised): 70 s to 2.2 min each on 16 vCPUs.", "r²SCAN+rVV10 single point, 2 runs (4 atoms, 196 k-points, spin-polarised, cell with vacuum): 2.4 to 2.5 min each on 4 vCPUs (Intel Xeon).", "r²SCAN+rVV10 relaxation in a fixed cell, 3 runs (4 atoms, 196 k-points, spin-polarised, cell with vacuum, 4 steps): 46 to 91 s each on 16 vCPUs, summing to 3.5 min.", "r²SCAN+rVV10 single point with band energies (4 atoms, 196 k-points, bands at 96 k-points, spin-polarised, cell with vacuum): 55 s on 16 vCPUs (Intel Xeon).", "Together these used 2.4 vCPU-hours."]}}